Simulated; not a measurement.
{"formula": "Sn", "space_group": "Fd-3m", "property": "the elastic constants, and the bulk, shear and Young's moduli", "method": {"name": "small strains, starting from the crystal as relaxed in r²SCAN+D3", "program": "our DFT code", "run_in": "r²SCAN+D3", "as_run": ["Our DFT code strained the relaxed crystal, in r²SCAN+D3."], "in_general": "The cell is strained slightly along each independent direction, its atoms are relaxed, and the elastic constants are read from the stresses, in the ground state's own method and magnetic order. The moduli are Hill's means for a dense polycrystal at 0 K. They say how a perfect crystal gives at first, and nothing of when it yields or breaks. Our DFT code, VASP or ABINIT gives the forces and stresses, and our own scripts fit the constants to them. Outside our DFT code they also relax the atoms, and they correct VASP's stress for its cutoff."}, "notes": ["Our DFT code strained the relaxed crystal, in r²SCAN+D3."], "values": {"bulk_modulus_in_GPa": 44, "shear_modulus_in_GPa": 26, "Young's_modulus_in_GPa": 66}, "structure": {"origin_choice": 2, "cell": {"a": 6.535}, "sites": [["Sn", "8a", 0.125, 0.125, 0.125]], "relaxed_in": "r²SCAN+D3", "starting_structure": "a measured one from the Crystallography Open Database"}, "notes_on_the_results": {"notes": ["Elastic constants in GPa (atoms relaxed under strains of about 2%): C₁₁ = 68.5, C₁₂ = 32.4, C₄₄ = 33.5.", "A polycrystal, by Hill's mean: bulk modulus 44.4 GPa, shear modulus 26.1 GPa, Young's modulus 65.6 GPa, Poisson's ratio 0.25."]}, "run_times": {"this_calculation": ["Our DFT code, r²SCAN+D3 relaxation in a fixed cell for the elastic constants, 2 runs (2 atoms, 18×18×18 k-mesh, 4 steps): 25 to 26 s each on 16 vCPUs (Intel Xeon)."]}}